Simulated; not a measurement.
{"formula": "Mg30NiMnO32", "space_group": "P4/mmm", "property": "refractive index and optical absorption", "method": {"name": "r²SCAN+U by independent particles, moved to HSE06's gap, without excitons, local fields, phonons or spin–orbit coupling", "program": "dft", "known_error": "We have no test on magnets, and in our tests on 54 other crystals with direct gaps over 1.2 eV, it missed the refractive index measured below the gap by 3% on average."}, "notes": ["In a magnet one shift for all transitions is crude, and those within an ion's own shell, which colour many such crystals, are missing.", "The onsets share the error of HSE06's gap. In our tests on 44 magnetic insulators of 3d metals, HSE06 missed the measured gap, mostly an edge of absorption, by 0.7 eV on average, and was usually too wide.", "The remaining notes are on the crystal's structure and ground state.", "In our tests on oxides, the gap in r²SCAN with a U missed measured ones by 0.5 eV on average, and was about as often too wide as too narrow.", "r²SCAN+U can choose the wrong magnetic order, or give one to a crystal that really has none."], "caution": "Some of these results are doubtful; see the notes after them.", "structure": {"cell": {"a": 8.425, "c": 8.425}, "sites": [["Mg", "1a", 0, 0, 0], ["Mg", "1c", 0.5, 0.5, 0], ["Mg", "2e", 0, 0.5, 0.5], ["Mg", "2f", 0, 0.5, 0], ["Mg", "4j", 0.2498, 0.2498, 0], ["Mg", "4k", 0.2485, 0.2485, 0.5], ["Mg", "8s", 0.2494, 0, 0.2505], ["Mg", "8t", 0.2489, 0.5, 0.2491], ["Ni", "1b", 0, 0, 0.5], ["Mn", "1d", 0.5, 0.5, 0.5], ["O", "2g", 0, 0, 0.2486], ["O", "2h", 0.5, 0.5, 0.2434], ["O", "4i", 0, 0.5, 0.2493], ["O", "4l", 0.2496, 0, 0], ["O", "4m", 0.2503, 0, 0.5], ["O", "4n", 0.2491, 0.5, 0], ["O", "4o", 0.2433, 0.5, 0.5], ["O", "8r", 0.25, 0.25, 0.2504]], "relaxed_in": "r²SCAN+U (U = 2.4 eV on Ni and 1.7 eV on Mn)", "starting_structure": "a calculated one from the Materials Project"}, "values": {"refractive_index_at_long_wavelengths": 1.7, "electronic_permittivity": 2.88, "refractive_index_at_589_nm": 1.71, "birefringence_at_long_wavelengths": 0.001, "birefringence_at_589_nm": 0.001, "abbe_number": 65, "onset_of_direct_absorption_at_1_per_μm_eV": 4.25, "onset_above_band_gap_eV": 0.04, "onset_of_direct_absorption_at_10_per_μm_eV": 6.99, "direct_absorption_at_589_nm_per_μm": 0, "efficiency_of_an_ideal_solar_cell_0.5_μm_thick_by_direct_absorption_percent": 0.0}, "ground_state": {"method": "r²SCAN+U", "program": "dft", "energy_above_hull_meV_per_atom": 5, "magnetic_order": "ferrimagnetic", "kind_of_order_is_decided_in_this_method": false}, "notes_on_the_results": {"notes": ["Every transition is moved up by 1.27 eV, which makes the least direct gap 4.22 eV, as in HSE06. That is also its band gap, to within 0.02 eV. The calculated cell is nearly 32 copies of a smaller one, whose bands it folds together, so the least direct gap here may be an indirect gap of that smaller cell.", "The transition across r²SCAN+U's least direct gap, at M in this cell's folded zone, is forbidden or nearly so: its Kane energy 2|p|²/m is under 0.01 eV. No transition at that point up to 3.0 eV higher has a mean Kane energy of 1 eV.", "Some polarisation reaches 1 per μm at 4.24 eV, but from 4.36 to 5.88 eV none does, and only at 6.15 eV do they all. By axis, it is first reached at 4.24 eV across c and 6.14 eV along c. In between, the strongest absorption falls back to 0.00 per μm, at 4.49 eV.", "A weaker band lies below the main absorption, and the onset at 1 per μm may be either's.", "The remaining notes are on the crystal's structure and ground state.", "The lowest calculated mixture of competing phases rests on the fitted energy of Ni, with which that metal's compounds are usually off by 0.1 eV for each of its atoms, and seldom by over 0.3. Alloys and other metal-rich compounds of Ni are left out in r²SCAN+U, and one of them might lower the mixture.", "The magnetic order is undecided, since the lowest states are too close to rank with confidence."]}, "run_times": {"this_property": ["HSE06 single point with band energies (64 atoms, 8 k-points, bands at 4 k-points, spin-polarised): 94 s on 32 vCPUs (Intel Xeon).", "r²SCAN+U single point with independent-particle optics (64 atoms, 150 k-points, 423 bands, k·p interpolation between the k-points, spin-polarised): 4.5 min on 16 vCPUs (Intel Xeon).", "r²SCAN+U single point with independent-particle optics (64 atoms, 150 k-points, 1 k-point for the optics, 98 empty bands, spin-polarised): 2.7 min on 16 vCPUs (Intel Xeon).", "Together these used 2.8 vCPU-hours."]}}